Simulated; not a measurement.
{"formula": "PNH3F5", "space_group": "P2_1/c", "property": "Bader charges", "method": {"name": "r²SCAN+rVV10, with Bader's analysis of the density", "program": "our DFT code", "known_error": "In our tests on over 100 crystals, our DFT code's and VASP's mean charges of an element differed by 0.01 e in the median, and by about 0.3 e at most, in perchlorates, where our DFT code's match a calculation with all the electrons."}, "notes": ["A Bader charge is not an oxidation state: in a salt it's usually smaller, and in an alloy it also counts how the atoms share the space.", "Our own script averages the atoms' charges, and gives any maximum of the density on a bond between two like atoms of a non-metal or metalloid to those atoms.", "The remaining notes are on the crystal's structure and ground state.", "In a crystal of molecules, the gap in r²SCAN+rVV10 was typically 35 to 45% narrower than by G₀W₀ in our tests."], "structure": {"cell": {"a": 4.699, "b": 8.947, "c": 9.428, "beta": 117.73}, "sites": [["P", "4e", 0.1417, 0.1147, 0.2487], ["N", "4e", 0.4621, 0.2294, 0.4025], ["H", "4e", 0.3381, 0.6661, 0.0322], ["H", "4e", 0.3869, 0.2274, 0.9798], ["H", "4e", 0.4737, 0.6834, 0.6466], ["F", "4e", 0.1167, 0.7303, 0.2466], ["F", "4e", 0.1332, 0.0202, 0.3918], ["F", "4e", 0.1642, 0.2176, 0.1121], ["F", "4e", 0.1383, 0.5171, 0.3851], ["F", "4e", 0.4143, 0.0057, 0.2489]], "relaxed_in": "r²SCAN+rVV10", "starting_structure": "a calculated one from the Materials Project"}, "values": {"mean_charges_e": {"P": 3.93, "N": -1.32, "H": 0.5, "F": -0.82}, "mean_basin_volumes_Å3": {"P": 2.3, "N": 11.8, "H": 2.6, "F": 13.2}}, "ground_state": {"method": "r²SCAN+rVV10", "program": "our DFT code", "energy_above_hull_meV_per_atom": 0, "magnetic_order": "none"}, "run_times": {"this_property": ["Our DFT code, r²SCAN+rVV10 single point with Bader charges (40 atoms, 108 k-points): 27 s on 16 vCPUs (AMD EPYC)."]}}